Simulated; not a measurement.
{"material": "YB₂ on β-Ga₂O₃(010)", "family": "contacts to zinc oxide and gallium oxide", "design": {"semiconductor": "beta-Ga2O3", "face": "(010)", "contact": "YB2"}, "name": "YB₂ on β-Ga₂O₃(010)", "semiconductor": "beta-Ga2O3", "semiconductor_face": "(010)", "contact": "YB2", "contact_structure": "relaxed from COD 1510853", "contact_space_group": "P6/mmm", "spin": "none, so any magnetic order is left out", "terminating_element": null, "segregated_element": null, "method": "Periodic cells of alternating semiconductor and contact, each with two interfaces and its own orientation of the contact, which takes the strain. The learned potential PET-MAD chose each cell's endings and arrangement. The DFT code then relaxed all but the semiconductor's middle in r²SCAN (PAW, 480 eV). A barrier joins r²SCAN's Fermi level to the bulk's HSE06 band edges through the electrostatic potential in that middle. It and the interface energy are means of the cell's two interfaces. The interface energy is against the bulk semiconductor and the strained contact, whose strain energy is the learned potential's, at the chemical potentials given, which are in the middle of any range that is left free, and against the pure element for any added atoms. That with no reservoir has each cell at the potentials that favour it least, of those that the two crystals allow. A relaxation has settled once its forces are under 0.12 eV/Å and the next step promises under 0.03 eV, or once they are under 0.35 eV/Å and two steps have gained under 0.03 eV.", "check_against_measurements": {"summary": "This method failed its comparison with measurements on such contacts. Against published electron barriers of 28 contacts on ZnO and β-Ga₂O₃, it was 0.57 eV off (root mean square), and 0.28 eV too low on average. The difference between two contacts was 0.75 eV off, which is worse than the 0.25 eV of predicting none, as it makes barriers vary with the metal far more than measured ones do. Compounds and interface energies are unchecked. That comparison came before the search was made to favour stoichiometric faces, and a rerun of most of its cases was still worse than predicting none. The calculated gaps of ZnO and β-Ga₂O₃ are only 2.50 and 4.19 eV, against a measured 3.35 (as quoted in Allen's thesis, University of Canterbury, 2008) and 4.88 (as quoted by Mock et al., Physical Review B 96, 245205, 2017), so hole barriers are probably too low. So these values are this method's, and aren't known to be a real contact's.", "properties": {}}, "notes": ["every interface is clean and at 0 K; the search lets the outer 3 to 4 Å of each crystal mix, which for a reactive metal can take up most or all of the contact, as that may be only 11 Å thick", "the search is short and can miss the lowest arrangement, and the barriers have no image lowering or band bending", "the k-mesh is shifted to leave out the zone's centre, so states at a band's very edge aren't sampled; a negative barrier means that the Fermi level lies in the band, and its size is rough", "in choosing the cells, any more or less O than a stoichiometric face has was priced at whichever end of the semiconductor's range of chemical potentials favours it least"], "caution": "Some of these results are doubtful; see the notes after them.", "electron_barrier_eV": -0.05, "hole_barrier_eV": 4.23, "hse06_band_gap_eV": 4.19, "interface_energy_J_per_m2": -2.42, "interface_energy_with_no_reservoir_J_per_m2": -0.09, "values_are": "means over the cells", "cells_without_a_result": 0, "barrier_standard_error_eV": 0.45, "barrier_standard_error_is": "from the difference between a cell's two interfaces", "chemical_potentials_against_the_elements_eV": {"Ga": -2.61, "O": -1.74, "Y": -0.96, "B": -0.48}, "cells": [{"contact_face": "(0001)", "contact_strains_percent": [3.1, 1.6], "area_angstrom2": 69.1, "formula": "B42Ga55O88Y32", "electron_barrier_eV": -0.05, "hole_barrier_eV": 4.23, "interface_energy_J_per_m2": -2.42, "rough_electron_barriers_at_the_semiconductors_upper_and_lower_faces_from_the_field_in_its_middle_eV": [0.4, -0.5], "depth_of_the_deepest_atom_whose_bonding_differs_from_the_bulks_angstrom": 4.7, "k_mesh": [6, 2, 1], "largest_force_eV_per_angstrom": 0.061, "relaxation_settled": true, "thickest_mixed_layer_angstrom": 2.1, "contact_atoms": 74, "contact_atoms_over_3.6_angstrom_from_the_semiconductors": 38, "structure_from_the_learned_potential": {"lattice_angstrom": [[5.808, 0.0, 0.0], [2.884, 11.902, 0.0], [-2.033, -2.876, 37.766]], "species": ["B", "B", "B", "B", "B", "B", "B", "B", "B", "B", "B", "B", "B", "B", "Y", "Y", "Y", "Y", "Y", "Y", "Y", "O", "O", "O", "O", "O", "O", "Ga", "Y", "Y", "Ga", "O", "O", "Ga", "O", "Ga", "O", "Ga", "O", "Ga", "O", "Ga", "O", "O", "O", "O", "Ga", "O", "Ga", "Ga", "Ga", "Ga", "Ga", "Ga", "O", "O", "O", "O", "O", "O", "Ga", "Ga", "Ga", "Ga", "O", "O", "O", "O", "O", "O", "Ga", "Ga", "Ga", "Ga", "O", "O", "O", "O", "O", "O", "Ga", "Ga", "Ga", "Ga", "O", "O", "O", "O", "O", "O", "Ga", "Ga", "Ga", "Ga", "O", "O", "O", "O", "O", "O", "Ga", "Ga", "Ga", "Ga", "O", "O", "O", "O", "O", "O", "Ga", "Ga", "Ga", "Ga", "O", "O", "O", "O", "O", "O", "Ga", "Ga", "Ga", "Ga", "O", "O", "O", "O", "O", "O", "Ga", "Ga", "Ga", "Ga", "O", "O", "O", "O", "O", "O", "Ga", "Ga", "Ga", "O", "O", "Ga", "O", "O", "O", "O", "O", "O", "Ga", "O", "O", "Y", "Ga", "Ga", "Y", "O", "O", "Ga", "Ga", "O", "O", "O", "O", "O", "Y", "Y", "Y", "Y", "Y", "Y", "Y", "B", "B", "B", "B", "B", "B", "B", "B", "B", "B", "B", "B", "B", "B", "Y", "Y", "Y", "Y", "Y", "Y", "Y", "B", "B", "B", "B", "B", "B", "B", "B", "B", "B", "B", "B", "B", "B", "Y", "Y", "Y", "Y", "Y", "Y", "Y"], "cartesian_positions_angstrom": [[4.5, 10.888, -15.528], [4.506, 7.488, -15.507], [4.509, 0.683, -15.496], [7.39, 9.193, -15.481], [1.622, 5.781, -15.479], [4.52, 4.102, -15.45], [3.529, 9.196, -15.435], [6.423, 7.502, -15.427], [6.402, 10.888, -15.415], [0.639, 0.674, -15.409], [1.626, 2.386, -15.406], [3.543, 5.798, -15.406], [3.526, 2.378, -15.396], [6.464, 4.098, -15.392], [2.548, 7.534, -13.593], [5.438, 2.375, -13.59], [5.536, 5.816, -13.532], [2.631, 4.153, -13.508], [8.36, 10.874, -13.495], [5.428, 9.141, -13.465], [2.592, 0.61, -13.401], [4.476, 10.782, -12.532], [4.581, 0.683, -12.373], [4.402, 7.384, -12.31], [7.344, 9.217, -12.196], [1.745, 5.812, -12.203], [4.543, 4.377, -12.066], [0.472, 1.027, -11.111], [3.463, 6.074, -10.758], [6.008, 3.826, -10.4], [6.895, 9.443, -10.371], [5.929, 11.037, -9.957], [5.092, 1.95, -9.798], [3.941, 11.191, -9.556], [5.481, 5.828, -9.352], [3.819, 0.689, -9.257], [2.578, 9.822, -9.204], [2.866, 3.77, -9.138], [2.447, 1.896, -9.021], [5.79, 7.748, -8.951], [1.048, 3.712, -8.097], [2.844, 6.856, -7.916], [4.211, 11.79, -7.703], [3.974, 3.923, -7.566], [4.298, -0.019, -7.602], [4.505, 7.888, -7.586], [5.521, 4.932, -7.642], [7.095, 8.044, -7.509], [7.528, 9.966, -7.475], [1.325, 1.798, -7.506], [4.397, 10.843, -6.116], [4.305, 1.061, -6.095], [2.98, 4.136, -5.959], [5.699, 7.847, -6.042], [2.824, 9.912, -6.0], [5.903, 1.972, -6.086], [5.975, 9.875, -6.102], [2.701, 2.086, -6.104], [2.811, 6.006, -6.126], [5.818, 5.864, -6.124], [5.802, 4.873, -4.557], [2.89, 7.029, -4.557], [7.328, 10.013, -4.557], [1.364, 1.888, -4.557], [4.192, 3.996, -4.557], [4.5, 7.906, -4.557], [1.58, 3.888, -4.557], [7.111, 8.013, -4.557], [4.309, 0.045, -4.557], [4.382, 11.857, -4.557], [4.339, 10.824, -3.038], [4.352, 1.078, -3.038], [2.982, 4.062, -3.038], [5.709, 7.839, -3.038], [2.729, 9.947, -3.038], [5.962, 1.955, -3.038], [5.926, 9.839, -3.038], [2.766, 2.062, -3.038], [2.847, 5.996, -3.038], [5.844, 5.906, -3.038], [5.802, 4.873, -1.519], [2.89, 7.029, -1.519], [7.328, 10.013, -1.519], [1.364, 1.888, -1.519], [4.192, 3.996, -1.519], [4.5, 7.906, -1.519], [1.58, 3.888, -1.519], [7.111, 8.013, -1.519], [4.309, 0.045, -1.519], [4.382, 11.857, -1.519], [4.339, 10.824, 0.0], [4.352, 1.078, 0.0], [2.982, 4.062, 0.0], [5.709, 7.839, 0.0], [2.729, 9.947, 0.0], [5.962, 1.955, 0.0], [5.926, 9.839, 0.0], [2.766, 2.062, 0.0], [2.847, 5.996, 0.0], [5.844, 5.906, 0.0], [5.802, 4.873, 1.519], [2.89, 7.029, 1.519], [7.328, 10.013, 1.519], [1.364, 1.888, 1.519], [4.192, 3.996, 1.519], [4.5, 7.906, 1.519], [1.58, 3.888, 1.519], [7.111, 8.013, 1.519], [4.309, 0.045, 1.519], [4.382, 11.857, 1.519], [4.339, 10.824, 3.038], [4.352, 1.078, 3.038], [2.982, 4.062, 3.038], [5.709, 7.839, 3.038], [2.729, 9.947, 3.038], [5.962, 1.955, 3.038], [5.926, 9.839, 3.038], [2.766, 2.062, 3.038], [2.847, 5.996, 3.038], [5.844, 5.906, 3.038], [5.802, 4.873, 4.557], [2.89, 7.029, 4.557], [7.328, 10.013, 4.557], [1.364, 1.888, 4.557], [4.192, 3.996, 4.557], [4.5, 7.906, 4.557], [1.58, 3.888, 4.557], [7.111, 8.013, 4.557], [4.309, 0.045, 4.557], [4.382, 11.857, 4.557], [4.261, 10.926, 6.143], [4.287, 0.984, 6.154], [3.088, 4.034, 6.145], [5.724, 7.835, 6.039], [2.653, 10.062, 6.143], [5.849, 1.956, 5.994], [5.817, 9.907, 6.009], [2.727, 2.03, 6.158], [2.919, 5.967, 6.104], [5.896, 5.917, 6.105], [7.049, 10.032, 7.412], [1.162, 1.945, 7.426], [2.882, 7.13, 7.526], [7.128, 8.1, 7.48], [4.503, 7.99, 7.503], [5.89, 4.885, 7.57], [1.686, 3.872, 7.624], [4.318, 11.907, 7.72], [4.325, 0.116, 7.818], [4.436, 3.815, 7.681], [2.854, 6.162, 9.119], [6.217, 10.142, 9.119], [5.193, 8.526, 9.207], [0.573, 1.854, 9.226], [6.076, 4.895, 9.496], [2.657, 0.586, 9.516], [2.247, 4.432, 9.56], [5.064, 3.12, 9.632], [2.544, 11.112, 9.79], [3.389, 9.098, 9.667], [3.216, 2.799, 9.853], [2.504, 7.581, 10.47], [5.593, 6.542, 10.607], [4.313, 0.625, 11.082], [4.293, 11.545, 11.265], [5.44, 3.073, 11.522], [2.43, 4.642, 11.502], [7.384, 9.836, 11.64], [3.457, 2.942, 12.54], [0.39, 1.218, 12.614], [3.428, 9.724, 12.742], [6.28, 11.38, 12.743], [6.38, 4.62, 12.765], [6.433, 8.092, 12.778], [3.435, 6.241, 12.852], [2.438, 1.231, 14.527], [1.487, 2.9, 14.563], [8.268, 11.407, 14.577], [4.386, 1.242, 14.57], [4.38, 4.559, 14.594], [5.377, 9.701, 14.619], [4.419, 8.015, 14.646], [2.485, 8.028, 14.643], [4.354, 11.434, 14.645], [1.49, 6.321, 14.651], [5.348, 2.898, 14.656], [5.4, 6.335, 14.669], [2.475, 4.579, 14.68], [7.31, 9.722, 14.73], [3.428, 2.895, 16.542], [0.523, 1.212, 16.536], [6.315, 11.43, 16.548], [3.436, 6.306, 16.562], [6.337, 4.599, 16.55], [3.43, 9.73, 16.565], [6.338, 8.019, 16.57], [4.405, 1.213, 18.483], [4.386, 11.42, 18.49], [7.29, 9.722, 18.49], [4.395, 4.607, 18.466], [1.494, 2.91, 18.473], [4.388, 8.017, 18.475], [1.49, 6.312, 18.471], [2.473, 1.207, 18.47], [8.264, 11.416, 18.477], [5.371, 9.722, 18.467], [2.474, 4.607, 18.465], [5.378, 2.905, 18.472], [2.471, 8.017, 18.46], [5.378, 6.311, 18.463], [3.44, 2.911, 20.398], [0.539, 1.213, 20.41], [6.326, 11.417, 20.415], [3.429, 6.314, 20.391], [6.336, 4.616, 20.388], [3.421, 9.718, 20.411], [6.326, 8.014, 20.402]]}, "structure_relaxed_in_r2scan": {"lattice_angstrom": [[5.808, 0.0, 0.0], [2.884, 11.902, 0.0], [-2.018, -2.841, 37.715]], "species": ["B", "B", "B", "B", "B", "B", "B", "B", "B", "B", "B", "B", "B", "B", "Y", "Y", "Y", "Y", "Y", "Y", "Y", "O", "O", "O", "O", "O", "O", "Ga", "Y", "Y", "Ga", "O", "O", "Ga", "O", "Ga", "O", "Ga", "O", "Ga", "O", "Ga", "O", "O", "O", "O", "Ga", "O", "Ga", "Ga", "Ga", "Ga", "Ga", "Ga", "O", "O", "O", "O", "O", "O", "Ga", "Ga", "Ga", "Ga", "O", "O", "O", "O", "O", "O", "Ga", "Ga", "Ga", "Ga", "O", "O", "O", "O", "O", "O", "Ga", "Ga", "Ga", "Ga", "O", "O", "O", "O", "O", "O", "Ga", "Ga", "Ga", "Ga", "O", "O", "O", "O", "O", "O", "Ga", "Ga", "Ga", "Ga", "O", "O", "O", "O", "O", "O", "Ga", "Ga", "Ga", "Ga", "O", "O", "O", "O", "O", "O", "Ga", "Ga", "Ga", "Ga", "O", "O", "O", "O", "O", "O", "Ga", "Ga", "Ga", "Ga", "O", "O", "O", "O", "O", "O", "Ga", "Ga", "Ga", "O", "O", "Ga", "O", "O", "O", "O", "O", "O", "Ga", "O", "O", "Y", "Ga", "Ga", "Y", "O", "O", "Ga", "Ga", "O", "O", "O", "O", "O", "Y", "Y", "Y", "Y", "Y", "Y", "Y", "B", "B", "B", "B", "B", "B", "B", "B", "B", "B", "B", "B", "B", "B", "Y", "Y", "Y", "Y", "Y", "Y", "Y", "B", "B", "B", "B", "B", "B", "B", "B", "B", "B", "B", "B", "B", "B", "Y", "Y", "Y", "Y", "Y", "Y", "Y"], "cartesian_positions_angstrom": [[4.463, 10.843, -15.483], [4.457, 7.436, -15.449], [4.477, 0.647, -15.438], [7.34, 9.131, -15.423], [1.564, 5.735, -15.402], [4.472, 4.058, -15.393], [3.485, 9.131, -15.378], [6.373, 7.453, -15.393], [6.361, 10.834, -15.369], [0.609, 0.633, -15.381], [1.598, 2.334, -15.329], [3.5, 5.754, -15.368], [3.49, 2.333, -15.37], [6.428, 4.062, -15.372], [2.49, 7.445, -13.575], [5.401, 2.355, -13.615], [5.472, 5.734, -13.556], [2.587, 4.108, -13.544], [8.318, 10.822, -13.473], [5.373, 9.095, -13.409], [2.591, 0.59, -13.43], [4.431, 10.8, -12.493], [4.576, 0.657, -12.267], [4.353, 7.348, -12.263], [7.304, 9.182, -12.138], [1.669, 5.615, -12.006], [4.543, 4.332, -11.982], [0.392, 1.011, -11.13], [3.448, 6.01, -10.794], [6.089, 3.904, -10.496], [6.89, 9.452, -10.351], [5.924, 11.035, -9.897], [5.15, 2.015, -9.721], [3.962, 11.219, -9.557], [5.528, 5.805, -9.3], [3.869, 0.71, -9.272], [2.595, 9.846, -9.19], [2.927, 3.742, -9.081], [2.477, 1.885, -9.004], [5.823, 7.729, -8.967], [1.182, 3.732, -7.932], [2.88, 6.872, -7.911], [4.201, 11.8, -7.693], [4.042, 3.913, -7.521], [4.288, -0.02, -7.592], [4.529, 7.884, -7.591], [5.589, 4.908, -7.625], [7.121, 8.054, -7.494], [7.547, 9.979, -7.477], [1.336, 1.806, -7.504], [4.402, 10.852, -6.124], [4.311, 1.058, -6.102], [2.979, 4.133, -5.982], [5.704, 7.853, -6.058], [2.827, 9.923, -5.988], [5.914, 1.948, -6.063], [5.976, 9.876, -6.082], [2.713, 2.073, -6.075], [2.817, 6.009, -6.119], [5.82, 5.877, -6.102], [5.802, 4.873, -4.557], [2.89, 7.029, -4.557], [7.328, 10.013, -4.557], [1.364, 1.888, -4.557], [4.192, 3.996, -4.557], [4.5, 7.906, -4.557], [1.58, 3.888, -4.557], [7.111, 8.013, -4.557], [4.309, 0.045, -4.557], [4.382, 11.857, -4.557], [4.339, 10.824, -3.038], [4.352, 1.078, -3.038], [2.982, 4.062, -3.038], [5.709, 7.839, -3.038], [2.729, 9.947, -3.038], [5.962, 1.955, -3.038], [5.926, 9.839, -3.038], [2.766, 2.062, -3.038], [2.847, 5.996, -3.038], [5.844, 5.906, -3.038], [5.802, 4.873, -1.519], [2.89, 7.029, -1.519], [7.328, 10.013, -1.519], [1.364, 1.888, -1.519], [4.192, 3.996, -1.519], [4.5, 7.906, -1.519], [1.58, 3.888, -1.519], [7.111, 8.013, -1.519], [4.309, 0.045, -1.519], [4.382, 11.857, -1.519], [4.339, 10.824, 0.0], [4.352, 1.078, 0.0], [2.982, 4.062, 0.0], [5.709, 7.839, 0.0], [2.729, 9.947, 0.0], [5.962, 1.955, 0.0], [5.926, 9.839, 0.0], [2.766, 2.062, 0.0], [2.847, 5.996, 0.0], [5.844, 5.906, 0.0], [5.802, 4.873, 1.519], [2.89, 7.029, 1.519], [7.328, 10.013, 1.519], [1.364, 1.888, 1.519], [4.192, 3.996, 1.519], [4.5, 7.906, 1.519], [1.58, 3.888, 1.519], [7.111, 8.013, 1.519], [4.309, 0.045, 1.519], [4.382, 11.857, 1.519], [4.339, 10.824, 3.038], [4.352, 1.078, 3.038], [2.982, 4.062, 3.038], [5.709, 7.839, 3.038], [2.729, 9.947, 3.038], [5.962, 1.955, 3.038], [5.926, 9.839, 3.038], [2.766, 2.062, 3.038], [2.847, 5.996, 3.038], [5.844, 5.906, 3.038], [5.802, 4.873, 4.557], [2.89, 7.029, 4.557], [7.328, 10.013, 4.557], [1.364, 1.888, 4.557], [4.192, 3.996, 4.557], [4.5, 7.906, 4.557], [1.58, 3.888, 4.557], [7.111, 8.013, 4.557], [4.309, 0.045, 4.557], [4.382, 11.857, 4.557], [4.272, 10.924, 6.158], [4.29, 0.976, 6.185], [3.119, 4.039, 6.179], [5.73, 7.822, 6.065], [2.662, 10.063, 6.116], [5.852, 1.94, 5.974], [5.83, 9.902, 5.994], [2.736, 2.026, 6.108], [2.914, 5.979, 6.095], [5.895, 5.909, 6.095], [7.058, 10.023, 7.428], [1.169, 1.954, 7.41], [2.881, 7.11, 7.565], [7.141, 8.092, 7.427], [4.503, 7.965, 7.491], [5.892, 4.855, 7.569], [1.694, 3.87, 7.59], [4.37, 11.957, 7.674], [4.351, 0.069, 7.815], [4.43, 3.82, 7.575], [2.858, 6.156, 9.161], [6.138, 10.127, 9.096], [5.114, 8.519, 9.231], [0.587, 1.872, 9.206], [6.068, 4.844, 9.486], [2.588, 0.579, 9.574], [2.262, 4.435, 9.598], [5.099, 3.084, 9.74], [2.448, 11.049, 9.915], [3.261, 9.052, 9.533], [3.25, 2.824, 9.816], [2.421, 7.63, 10.52], [5.631, 6.539, 10.604], [4.232, 0.635, 11.082], [4.233, 11.51, 11.277], [5.455, 3.027, 11.589], [2.392, 4.617, 11.527], [7.387, 9.862, 11.641], [3.429, 2.91, 12.579], [0.402, 1.181, 12.697], [3.42, 9.725, 12.832], [6.251, 11.39, 12.806], [6.345, 4.596, 12.839], [6.409, 8.108, 12.767], [3.396, 6.213, 12.866], [2.409, 1.23, 14.576], [1.463, 2.884, 14.628], [8.239, 11.4, 14.624], [4.364, 1.228, 14.619], [4.35, 4.53, 14.6], [5.362, 9.679, 14.631], [4.404, 7.996, 14.677], [2.459, 8.019, 14.676], [4.339, 11.44, 14.702], [1.461, 6.328, 14.656], [5.324, 2.879, 14.716], [5.371, 6.354, 14.684], [2.438, 4.561, 14.717], [7.295, 9.702, 14.75], [3.392, 2.895, 16.566], [0.5, 1.195, 16.559], [6.304, 11.406, 16.573], [3.412, 6.288, 16.583], [6.302, 4.605, 16.574], [3.422, 9.714, 16.594], [6.317, 8.006, 16.601], [4.391, 1.206, 18.485], [4.375, 11.406, 18.504], [7.276, 9.711, 18.488], [4.373, 4.587, 18.477], [1.465, 2.899, 18.496], [4.37, 7.996, 18.491], [1.472, 6.296, 18.482], [2.437, 1.2, 18.487], [8.239, 11.404, 18.509], [5.346, 9.715, 18.478], [2.434, 4.598, 18.484], [5.343, 2.895, 18.498], [2.444, 8.0, 18.492], [5.346, 6.303, 18.486], [3.409, 2.898, 20.377], [0.516, 1.202, 20.397], [6.308, 11.4, 20.39], [3.406, 6.307, 20.405], [6.304, 4.606, 20.4], [3.405, 9.703, 20.41], [6.3, 7.998, 20.419]]}}], "notes_on_the_results": {"notes": ["in cell 1 one or more of the contact's atoms have at least four O neighbours, as in their oxide, which the mixed layer's thickness can miss; the barrier is that of this reacted interface", "at electron barriers under 0.31 eV the Fermi level is inside r²SCAN's own conduction band, whose electrons may hold the barrier up", "in its cell the two crystals have mixed, so the interface isn't abrupt: the barrier there is that of the mixed layer found, and not of the contact's own crystal and face, and the interface energy includes the heat of that reaction, as far as this thin cell and short search let it go", "the search could add or remove atoms at the chemical potentials given, as if from a reservoir, and the interface energy includes what that gained; had the two crystals been their only source, with pure elements left over, the same cells would give −0.09 J/m², or less if those elements reacted in turn", "the valence edge is the highest level on the k-mesh, without spin–orbit coupling, so the gap and the hole barrier may be a little over this method's converged values"]}, "run_times": ["structure search with the learned potential PET-MAD (217 atoms): 1,197 s on 16 vCPUs (AMD EPYC).", "r²SCAN relaxation (217 atoms): 875 s on 16 vCPUs (Intel Xeon).", "r²SCAN single point (217 atoms): 1,449 s on 16 vCPUs (Intel Xeon)."]}